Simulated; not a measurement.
{"material": "amorphous Co₆₈Si₂₀B₁₂", "nominal_atomic_percent": {"B": 12.0, "Co": 68.0, "Si": 20.0}, "how_its_cells_were_made": "The learned potential PET-OMat-S 1.0 cooled 4 melts of about 100 atoms (starting temperature 2200 to 2600 K) at 61 to 73 K/ps, with its pressure corrected to DFT's, to 45% of their starting temperature, and then to 300 K in a few ps. VASP, in r²SCAN at one k-point, with collinear spin from a ferromagnetic start, then relaxed each glass's atoms and volume at 0 K. So fast a quench leaves more disorder than a real glass has, and the composition may really crystallise or unmix.", "cell": "Number 1 of 4. One cell's values scatter about the glass's.", "atoms_in_the_cell": {"B": 12, "Co": 68, "Si": 20}, "structure": {"method": "A learned potential's quench, relaxed in r²SCAN by VASP.", "cubic_cell_side_angstrom": 10.068, "positions_angstrom": {"B": [[9.5, 6.07, 6.1], [3.99, 7.32, 8.93], [1.11, 3.93, 1.69], [6.93, 6.04, 8.88], [8.32, 5.61, 1.47], [8.78, 8.38, 4.27], [0.03, 2.7, 6.63], [6.7, 7.19, 6.12], [0.1, 8.73, 3.09], [1.05, 5.44, 5.38], [8.75, 1.95, 2.89], [3.68, 8.53, 0.06]], "Co": [[9.14, 3.6, 1.1], [2.19, 8.96, 3.37], [5.49, 0.54, 5.47], [1.9, 9.26, 0.81], [1.28, 7.16, 2.22], [2.55, 6.93, 0.18], [9.53, 9.03, 1.17], [0.56, 0.66, 2.77], [7.5, 2.24, 9.24], [4.14, 0.36, 9.82], [6.45, 4.16, 5.54], [6.24, 4.17, 8.26], [6.46, 6.51, 2.05], [5.41, 8.61, 6.56], [7.0, 2.4, 1.87], [1.27, 1.2, 7.01], [9.2, 4.25, 5.11], [7.24, 7.96, 8.02], [3.16, 2.88, 0.43], [0.09, 5.93, 0.53], [1.5, 3.41, 5.37], [0.27, 3.05, 3.3], [7.36, 2.14, 4.5], [1.09, 7.3, 6.61], [0.15, 6.98, 4.4], [5.26, 6.42, 7.74], [8.78, 1.15, 0.98], [7.67, 5.67, 6.95], [8.4, 10.01, 3.21], [2.78, 9.43, 5.83], [3.6, 4.79, 8.95], [3.84, 4.38, 4.58], [2.66, 2.84, 2.96], [4.96, 6.5, 5.33], [0.23, 0.25, 9.25], [2.69, 5.4, 6.56], [8.66, 7.95, 6.14], [0.33, 4.61, 7.23], [6.35, 0.53, 0.58], [8.64, 7.37, 2.55], [3.78, 0.67, 3.81], [7.64, 4.22, 3.06], [3.93, 6.62, 2.7], [8.0, 7.13, 0.15], [4.29, 2.39, 8.25], [4.74, 1.7, 1.87], [8.62, 0.78, 7.4], [6.19, 0.25, 8.17], [6.9, 4.59, 0.54], [5.07, 6.07, 0.19], [9.39, 6.73, 8.2], [8.63, 4.66, 9.05], [7.75, 6.16, 4.53], [6.7, 8.3, 4.25], [5.7, 8.34, 9.74], [1.83, 5.08, 3.4], [9.72, 5.27, 2.85], [2.57, 6.96, 4.65], [2.38, 8.87, 8.43], [0.94, 2.0, 0.9], [1.22, 4.08, 9.66], [6.12, 0.41, 3.16], [0.36, 9.41, 5.02], [9.54, 1.64, 5.04], [3.58, 2.12, 5.79], [8.25, 3.22, 7.04], [4.45, 9.06, 1.91], [4.89, 4.16, 1.94]], "Si": [[0.19, 9.21, 7.33], [2.91, 5.04, 1.3], [5.43, 2.85, 0.03], [1.6, 6.02, 8.49], [5.7, 5.25, 3.69], [5.16, 2.61, 3.95], [8.06, 9.58, 9.42], [7.7, 10.03, 5.46], [2.25, 3.31, 7.62], [4.52, 4.19, 6.79], [1.76, 1.2, 4.67], [3.41, 7.53, 6.87], [6.26, 2.17, 6.89], [3.99, 0.31, 7.43], [6.98, 8.75, 1.73], [4.36, 8.55, 4.29], [2.74, 0.86, 1.81], [0.49, 7.98, 9.62], [2.21, 1.26, 9.14], [9.78, 2.5, 8.87]]}}, "density": {"method": "The volume that VASP's r²SCAN gave after the learned potential's quench.", "known_error": "Against 31 measured amorphous metals it was 3% high on average, and its root-mean-square error in a change was 9%.", "g_per_cm3": 7.64}}